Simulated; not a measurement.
{"formula": "Ag3WO3F3", "space_group": "R3", "property": "Seebeck coefficient against doping and temperature", "of": {"carriers": "holes"}, "method": {"name": "Boltzmann equation at a constant relaxation time, on HSE06's bands with spin–orbit coupling, as our own script fitted them to its levels and r²SCAN's", "program": "The DFT code and BoltzTraP2 26.3.1", "known_error": "In our only tests with gaps over 1 eV in r²SCAN, on three oxides and TiCoSb, whose gaps reach 2.2 eV, it fell short of all 14 measured coefficients, typically by a third."}, "notes": ["BoltzTraP2 interpolated the bands from 246 k-points that symmetry leaves distinct, and misses further points near the edges by about 1 meV.", "Each mass is that of one parabolic band with as many holes and the same conductivity or Seebeck coefficient.", "While one sign of carrier conducts, the coefficient depends on how the relaxation time changes with energy, and not on its length. The second set of values has scattering in proportion to the density of states, which in doped crystals missed measurements by more, nearly always falling short, and sometimes had the wrong sign.", "Doping only moves the Fermi level in the static crystal's bands, which is crude at 10²¹ per cm³. Phonon drag and polarons are left out, and whether the crystal can be so doped or so heated isn't calculated.", "The remaining notes are on the crystal's structure and ground state.", "r²SCAN puts Cu's and Ag's filled d levels too high, so such a compound's gap is typically 0.8 to 1.5 eV too narrow, and can close."], "caution": "Some of these results are doubtful; see the notes after them.", "structure": {"cell": {"a": 5.949, "c": 13.728}, "sites": [["Ag", "3a", 0, 0, 0], ["Ag", "3a", 0, 0, 0.2253], ["Ag", "3a", 0, 0, 0.4865], ["W", "3a", 0, 0, 0.7554], ["O", "9b", 0.0261, 0.2817, 0.8123], ["F", "9b", 0.0957, 0.6925, 0.3183]], "relaxed_in": "r²SCAN", "starting_structure": "a calculated one, made by putting other elements into a structure from the Materials Project or the Crystallography Open Database and relaxing it with the learned potential PET-OMat"}, "values": {"net_doping_per_cm3": [1e+18, 1e+19, 1e+20, 1e+21], "seebeck_coefficient_microvolt_per_K": {"300 K": [708, 510, 312, 131], "600 K": [778, 579, 381, 185], "900 K": [806, 607, 409, 210]}, "seebeck_coefficient_with_scattering_by_density_of_states_microvolt_per_K": {"300 K": [673, 474, 276, 83], "600 K": [741, 542, 344, 152], "900 K": [779, 581, 383, 186]}, "seebeck_coefficient_by_axis_microvolt_per_K": {"a": {"300 K": [708, 509, 312, 131], "600 K": [777, 579, 381, 185], "900 K": [805, 606, 408, 208]}, "c": {"300 K": [713, 515, 318, 136], "600 K": [799, 601, 403, 212], "900 K": [860, 662, 464, 272]}}, "conductivity_over_relaxation_time_1e18_per_ohm_m_s": {"300 K": [0.0095, 0.095, 0.94, 8.7], "600 K": [0.0076, 0.076, 0.75, 7.0], "900 K": [0.006, 0.06, 0.59, 5.5]}, "conductivity_over_relaxation_time_by_axis_1e18_per_ohm_m_s": {"a": {"300 K": [0.014, 0.14, 1.4, 13], "600 K": [0.011, 0.11, 1.1, 10], "900 K": [0.0088, 0.088, 0.87, 8.1]}, "c": {"300 K": [0.00035, 0.0035, 0.035, 0.33], "600 K": [0.0003, 0.003, 0.03, 0.29], "900 K": [0.00028, 0.0028, 0.028, 0.28]}}, "fermi_level_below_the_valence_band_top_eV": {"300 K": [-0.16, -0.1, -0.04, 0.04], "600 K": [-0.37, -0.25, -0.13, 0.01], "900 K": [-0.59, -0.42, -0.24, -0.04]}, "conductivity_mass_in_electron_masses": {"300 K": [3.0, 3.0, 3.0, 3.2], "600 K": [3.7, 3.7, 3.7, 4.0], "900 K": [4.7, 4.7, 4.8, 5.1]}, "seebeck_mass_in_electron_masses": {"300 K": [5.3, 5.3, 5.2, 5.1], "600 K": [4.5, 4.5, 4.5, 4.2], "900 K": [3.7, 3.7, 3.7, 3.5]}, "highest_power_factor_over_relaxation_time_1e10_W_per_m_K2_s": {"300 K": 15, "600 K": 24, "900 K": 24}, "doping_at_that_power_factor_per_cm3": {"300 K": 8e+20, "600 K": 1e+21, "900 K": 1e+21}, "seebeck_coefficient_at_that_power_factor_microvolt_per_K": {"300 K": 149, "600 K": 185, "900 K": 210}, "gap_of_these_bands_eV": 3.13}, "ground_state": {"method": "r²SCAN", "program": "dft", "energy_above_hull_meV_per_atom": 0, "magnetic_order": "none"}, "notes_on_the_results": {"notes": ["The bands are r²SCAN's, corrected by a fit to HSE06's own levels at 38 k-points. Near the edges the fit misses a point that is left out of it by about 2 meV, on average.", "The bands have a gap of 3.13 eV, against a gap of 1.88 eV in r²SCAN with spin–orbit coupling.", "Within 0.3 eV of their top, the valence bands have maxima at a point near k = (0.64, −0.33, 0.51) (2 valleys, in one spin–orbit branch), at a point near k = (0.35, 0.33, 0.33) (2 valleys, in one spin–orbit branch, 0.08 eV lower) and at the zone-boundary point k = (0, 0, 1.5) (one valley, in one spin–orbit branch, 0.29 eV lower). Here k is in the reciprocal axes of the conventional cell. Valleys with a barrier of under 15 meV between them count as one. Where the coupling parts the spins, a valley that is named for a point may lie beside it.", "The values without an axis are for grains of all orientations side by side. It can conduct under 5% as well along c as it does at best, so the coefficient there is of little use.", "The highest power factor is sought among the dopings of 10¹⁷ to 10²¹ per cm³ that give the coefficient the carriers' own sign, and leave the Fermi level within 0.5 eV of the gap. At 600 and 900 K it is still rising at one of those limits.", "The remaining notes are on the crystal's structure and ground state.", "The crystal's relaxation moved far from the starting structure."]}, "run_times": {"this_property": ["r²SCAN+SOC single point with band energies, 5 runs (10 atoms, 4×4×4 k-mesh): from 8 s (bands at 8 k-points) to 22 s (bands at 91 k-points) on 16 vCPUs (AMD EPYC), summing to 76 s.", "r²SCAN+SOC single point with band energies (10 atoms, 4×4×4 k-mesh, bands at 6 k-points): 17 s on 4 vCPUs (AMD EPYC).", "Gaussian-process model of a hybrid's correction to the bands, 3 runs: 1 to 2 s each on 4 vCPUs (AMD EPYC), summing to 4 s.", "HSE06+SOC single point with band energies, 2 runs (10 atoms, 3×3×3 k-mesh, light settings): 81 s (bands at 14 k-points) and 2.0 min (bands at 18 k-points) on 16 vCPUs (AMD EPYC).", "BoltzTraP2, band interpolation and Boltzmann transport (10 atoms, 16 bands, 246 irreducible k-points): 7 s on 4 vCPUs (AMD EPYC).", "BoltzTraP2, band interpolation and search for valleys (10 atoms, 16 bands, 246 irreducible k-points): 3 s on 4 vCPUs (AMD EPYC).", "Together these used 76 vCPU-minutes."]}}